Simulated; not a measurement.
{"formula": "Ba2ThO4", "space_group": "Pbam", "property": "electric field gradients and quadrupole couplings", "method": {"name": "r²SCAN", "program": "dft", "known_error": "In our tests on 74 crystals, 83 quadrupole couplings of various elements lay typically 10% from the measured ones, and within 25% four times in five, though small ones can be far off."}, "notes": ["The gradients are for atoms at rest. Vzz is the tensor's principal value of largest size. A coupling is the size of eQVzz/h, for the isotope's tabulated quadrupole moment Q (Stone, IAEA, INDC(NDS)-0833, 2021). A site's number counts its element's sites in the structure's order.", "Spin–orbit coupling is left out, which can move the gradients at and beside Th. In our tests it moved some heavy elements' by next to nothing, and Bi's in Bi₂Se₃ by over half.", "We haven't compared a gradient at Th with measurement, so the known error doesn't cover it.", "The remaining notes are on the crystal's structure and ground state.", "The gap in r²SCAN is typically 20 to 30% too narrow, by our tests.", "With spin–orbit coupling a gap in r²SCAN is usually too narrow, so it needn't be nearer the real one than the gap without."], "structure": {"cell": {"a": 6.472, "b": 11.134, "c": 3.752}, "sites": [["Ba", "4g", 0.0554, 0.3217, 0], ["Th", "2b", 0, 0, 0.5], ["O", "4g", 0.2164, 0.0417, 0], ["O", "4h", 0.1413, 0.8125, 0.5]], "relaxed_in": "r²SCAN", "starting_structure": "a calculated one from the Alexandria database"}, "values": {"sites": {"Ba": {"Vzz_1e21_V_per_m2": -11.2, "asymmetry": 0.17, "isotope": "137Ba", "quadrupole_coupling_size_MHz": 63.6, "highest_NQR_line_MHz": 32.0}, "Th": {"Vzz_1e21_V_per_m2": 52.4, "asymmetry": 0.05, "isotope": "229Th", "quadrupole_coupling_size_MHz": 3943, "highest_NQR_line_MHz": 1182}, "O1": {"Vzz_1e21_V_per_m2": 1.08, "asymmetry": 0.53, "Vzz_axis": "at 82° to its shortest bond (to Th)", "isotope": "17O", "quadrupole_coupling_size_MHz": 0.67, "highest_NQR_line_MHz": 0.191}, "O2": {"Vzz_1e21_V_per_m2": -1.46, "asymmetry": 0.72, "Vzz_axis": "towards a neighbouring Th", "isotope": "17O", "quadrupole_coupling_size_MHz": 0.903, "highest_NQR_line_MHz": 0.25}}}, "ground_state": {"method": "r²SCAN", "program": "dft", "energy_above_hull_meV_per_atom": 0, "magnetic_order": "none"}, "notes_on_the_results": {"notes": ["By Löwdin's projections, O1's p orbital along the axis of Vzz holds 1.65 electrons, and the two across it 1.64 each on average; O2's p orbital along the axis of Vzz holds 1.65 electrons, and the two across it 1.65 each on average. These counts move charge from anions to cations, so they compare only between sites with like neighbours, and to about 0.03 electron. In our tests an imbalance of under 0.2 electron followed the gradient poorly."]}, "run_times": {"this_property": ["r²SCAN single point with electric field gradients (14 atoms, 150 k-points): 43 s on 4 vCPUs (Intel Xeon).", "r²SCAN single point (14 atoms, 150 k-points): 22 s on 4 vCPUs (AMD EPYC).", "Together these used 4.3 vCPU-minutes."]}}